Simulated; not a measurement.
{"fragment": "H", "formula": "H", "covered_by": "H*, 10 in the cell, or 5.5 a nm²", "face": "Ir(211)", "about": "Part of a network of reactions for the thermal atomic layer deposition of Ir on itself. The slab was cut from the crystal at rev-vdW-DF2's lattice (a = 3.859 Å), and is 8.5 Å thick, with its lowest 50% of atoms held. It has (111) terraces three atoms wide, between (100) steps. In rev-vdW-DF2's tests of this slab with Cl, CO and an adatom, a finer k-mesh than the energies' moved an energy of adsorption by up to 0.008 eV (0.4%), a wider cell (where the site was the same) by 0.009 eV (0.5%), and more held layers by 0.02 eV (1.2%), where the percentages are of those energies' mean size.", "method": "Plane-wave PAW DFT in our DFT code. rev-vdW-DF2 made the structures and vibrations, from starts that learned potentials proposed, and r²SCAN+rVV10, optB88-vdW and RPBE are single points on those structures. optB88-vdW is close kin to rev-vdW-DF2, so their agreement shows little. RPBE has no dispersion, so it binds large fragments too weakly, to the slab and to each other. A star marks what is adsorbed. Energies are electronic, with no zero-point energy unless they say so. PET-MAD ran with D3 dispersion. The slab is Ir120, with its lowest 60 atoms held, in a cell of 1.82 nm² by 22.5 Å, with a dipole correction. Its k-mesh is 2×2 shifted for structures and 2×2 shifted for energies, which are extrapolated from a Gaussian smearing of 0.2 eV. Each energy had a search for lower electronic states. rev-vdW-DF2's also tested for a magnet, and the other methods have spin only where it found one. In a bond or a structure the slab's atoms are marked (s) and the layer's (l), and z is from the slab's highest atom under the layer alone. Atoms count as bonded within 1.22 times the sum of their covalent radii plus 0.1 Å, and hollows of different stacking aren't told apart. Wavenumbers are with the slab held still, so by the reduced mass the stretch of a bond to one of its atoms is too low, by up to about half where that atom is much the lighter. The layer is held still too, so the stretch of a heavy atom's bond to one of its light atoms can be several times too low. The layer's copies are spectators, and whatever the equation names is added to them. Every structure has that same count, which stay whole on the slab but are arranged anew, and its energy is taken against the layer alone, as its own search arranged it, which needn't be the lowest way. What is added can squeeze the spectators into the rest of a small cell, which can cost more than on a wide face at this coverage. Only a metal atom that is added, bare or in a complex, may bond to spectators, and not if one of its ligands is their like. Any other bond to one counts as another species, and so as another step. Whether such a layer would form, or last at a process's temperature, isn't tested here.", "the_layer_alone_in_rev-vdW-DF2": {"copies_by_their_bonds": {"H to 2 Ir": 10}}, "known_errors": ["Against 9 binding energies of H, O and small molecules on Ru, Rh and Ir, derived from measurements, the mean absolute error was 0.33 eV (29% of the mean size) in rev-vdW-DF2, 0.49 (43%) in r²SCAN+rVV10, 0.33 (29%) in optB88-vdW and 0.29 (25%) in RPBE. In rev-vdW-DF2, all of them were too strong. RPBE's error is mostly that of NH₃ and two alkanes, which it binds too weakly or not at all. In rev-vdW-DF2, 7 differences between them of over 0.2 eV (0.61 on average) were 25% off, and 100% had the right sign. So rev-vdW-DF2 missed our pass mark (0.2 eV and 25%, with differences under 50% off and 85% right in sign). Trends between faces are barely tested. No measured case had a halogen, a precursor or a large ligand, or was on Mo or a compound.", "That check is of clean faces. Among spectators only two values were checked, water's binding among O on Ru and CO's barrier to burning among O on Rh (with 0.44 of a layer, against the measured 0.5), and the mean absolute error was 0.18 eV (20% of the mean size) in rev-vdW-DF2, 0.33 (37%) in r²SCAN+rVV10, 0.18 (21%) in optB88-vdW and 0.27 (30%) in RPBE. These are too few for a pass.", "A lower arrangement may exist. A fragment that is no step's reactant has seldom had such a start.", "Of 161 random states and tops on covered faces, a search twice as long from another seed found one lower by over 0.1 eV for 29 (18%), by 1.12 eV at most, and only a higher one for 25. It found one for 1 of the 2 that had none.", "In 14 random cases with no spin in the narrower cells, VASP's r²SCAN+rVV10 gave the saddles' heights over their two ends within 0.008 eV of this program's on average (1.0% of their mean size), and 0.04 eV at worst."], "search": "The learned potential PET-MAD relaxed 56 starts, and then 32 changes to the lowest. Another learned potential relaxed the lowest again. DFT relaxed 5 of the proposed structures.", "reaction": "0.5 H2(g) → H*", "its_energy_eV": {"covered": {"rev-vdW-DF2": -0.44, "r²SCAN+rVV10": -0.58, "optB88-vdW": -0.38, "RPBE": -0.29, "range": "0.29 eV, 69% of their mean size (0.20 eV without RPBE)", "signs": "agree"}, "clean": {"rev-vdW-DF2": -0.77, "r²SCAN+rVV10": -0.91, "optB88-vdW": -0.71, "RPBE": -0.65}}, "rise_from_the_clean_face_eV": {"rev-vdW-DF2": 0.33, "r²SCAN+rVV10": 0.33, "optB88-vdW": 0.34, "RPBE": 0.36, "range": "0.03 eV, 9% of their mean size (0.01 eV without RPBE)", "signs": "agree"}, "in_rev-vdW-DF2": {"bonded": "H to 2 Ir", "bonded_on_the_clean_face": "H to 2 Ir", "bonds_to_the_slab_Å": {"H1–Ir(s)": [1.75, 1.82]}, "bader_charge_e": -0.08, "work_function_eV": {"the_layer_alone": 5.71, "with_it": 5.69}, "wavenumbers_cm-1": "540 885 1428", "to_the_nearest_spectators_Å": ["H1–H(l) 2.24", "H1–H(l) 2.24", "H1–H(l) 4.38"], "structure_Å": "H1 0.00 0.00 0.26; Ir(s) 0.55 0.11 -1.40; Ir(s) -1.77 -0.37 0.03; H(l) -1.22 -1.66 1.15; H(l) -1.77 1.04 1.15; H(l) -2.12 3.74 1.08"}, "notes": ["Some of the clean face's values are from a cell of another width."], "run_times": ["a search for a fragment's layers with the learned potential PET-MAD (163 atoms): 3,599 s on 16 vCPUs (AMD EPYC).", "anneals by molecular dynamics, and relaxations with a learned potential, and not DFT (130 atoms): 64 s on one shared H100.", "relaxations with a learned potential, and not DFT, 2 runs (130 to 131 atoms): 1 s each on one shared H100.", "rev-vdW-DF2 relaxation of a slab in our DFT code, 9 runs (130 to 131 atoms): 117 to 580 s each on 16 vCPUs (AMD EPYC, Intel Xeon).", "rev-vdW-DF2 single point on a slab in our DFT code, with a search for lower electronic states, 3 runs (130 to 131 atoms): 401 to 743 s each on 16 vCPUs (AMD EPYC, Intel Xeon).", "a search for a fragment's poses with the learned potential PET-MAD (121 atoms): 80 s on 16 vCPUs (Intel Xeon).", "a search for a fragment's poses among spectators with the learned potential PET-MAD (131 atoms): 167 s on 16 vCPUs (AMD EPYC).", "r²SCAN+rVV10 single point on a slab in our DFT code, with a search for lower electronic states, 2 runs (130 to 131 atoms): 192 to 1,151 s each on 16 vCPUs (AMD EPYC, Intel Xeon).", "optB88-vdW single point on a slab in our DFT code, with a search for lower electronic states, 2 runs (130 to 131 atoms): 103 to 340 s each on 16 vCPUs (AMD EPYC, Intel Xeon).", "RPBE single point on a slab in our DFT code, with a search for lower electronic states, 2 runs (130 to 131 atoms): 146 to 395 s each on 16 vCPUs (Intel Xeon).", "rev-vdW-DF2 force constants of an adsorbate by finite differences in our DFT code (131 atoms): 227 s on 16 vCPUs (AMD EPYC)."]}